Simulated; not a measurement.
{"property": "adsorption energy", "adsorbate": "C4F8", "adsorbate_name": "octafluorocyclobutane", "adsorbate_formula": "C4F8", "surface": "bare Cu₂O(111)", "series": ["Adsorption of the fluorocarbons on bare Cu₂O(111), changing the carbon frame", "Adsorption of C4F8 on bare oxides, changing the oxide"], "definition": "The energy of the slab with one adsorbate, less those of the relaxed clean slab and the free adsorbate, so that a negative one means binding. It has no zero-point, thermal or spin–orbit term.", "method": "Plane-wave PAW DFT, with a dipole correction and Gaussian smearing of 0.01 eV, extrapolated to none. r²SCAN+rVV10 relaxed the slabs at a cutoff of 570 eV with the Γ point. rev-vdW-DF2, RPBE-D3, HSE06-D3 and ωB97M-V are self-consistent single points on those structures, at 510 eV (570 for ωB97M-V). D3 is the dftd3 library's, with zero damping for RPBE and Becke–Johnson damping for HSE06. The free adsorbate is in a box, at Γ, relaxed from a conformer that the learned potential OrbMol chose. The DFT code's cutoffs are the middle of a smooth edge, and its single points have its search for lower electronic states. The slab's runs have no spin, and that with the adsorbate was tested for a magnetic state.", "slab": "The slab was cut from the bulk crystal, with 4 trilayers, of which the lowest 2 are held. Its back is bare and relaxed. Its cell has 32 O and 64 Cu, and one adsorbate on one side, which is 0.81 per nm².", "search": "The learned potential PET-MAD with D3 and another learned potential proposed poses from 240 starts and 48 further moves. DFT took a few steps in 10 trials, and went on to relax 4. The search was for the whole molecule, and didn't look for its reactions, whose products may lie much lower. Starts were put in contact, so a barrier may lie between the gas and a structure here.", "known_errors": "Against 25 measured energies of small molecules on bare MgO, TiO₂ and ZnO, r²SCAN+rVV10 passed our check. It missed them by 0.12 eV on average (20% of their mean), always binding too strongly, and changes between like cases by 0.08 eV (23%). The other methods' errors in the energies were 9% in rev-vdW-DF2, 17% in RPBE-D3, 24% in HSE06-D3 and 19% in ωB97M-V. None of those adsorbates had F, so this case counts as unchecked. In 76 adsorptions of molecules on silicon and, less often, its oxide and nitride, mostly weak ones, the mean differences from our values corrected to CCSD(T) were 8% (0.05 eV) for r²SCAN+rVV10, 10% for rev-vdW-DF2, 12% for ωB97M-V, 15% for RPBE-D3 and 17% for HSE06-D3. In 70 random cases, two searches that were at least as thorough as this one differed by over 0.05 eV in five (by up to 1.2 eV, or about 50%), and in a sixth only one of them found a minimum with the molecule whole. So a lower structure is missed in a few per cent or more. In 25 cases, 1.3 to 2 times the area moved the energy by 0.02 eV on average (1%), and 0.19 at most. In 27 cases on nine crystalline faces, a slab half as thick again moved it by 0.01 eV on average (1%) and 0.08 at most, but on rutile TiO₂(110) the thickness moved it by up to 0.3 eV (12%).", "notes": ["This is the stoichiometric face, whose singly bonded Cu have sunk sideways, 1.6 Å from their sites, and move easily. A face without them may be more stable, and wasn't tried.", "The energies here count from a higher, metastable form."], "adsorption_energy_eV": {"r²SCAN+rVV10": -0.51, "rev-vdW-DF2": -0.28, "RPBE-D3": -0.26, "HSE06-D3": -0.38, "ωB97M-V": -0.44}, "agreement": "The 5 functionals agree on the sign. They span 0.25 eV, or 49% of r²SCAN+rVV10's value.", "log10_of_the_desorption_rate_per_s": {"about": "Only an estimate, which takes the binding energy for the barrier. Its prefactor of 1e16 per second is assumed, and could be off by two or three powers of ten. Each 0.1 eV of error in the energy is about another, and r²SCAN+rVV10 mostly binds too strongly, so the true rate is probably higher, and may lie outside the range. A reaction may come first.", "150 °C": {"r²SCAN+rVV10": 10, "range_over_the_functionals": [10, 13]}, "300 °C": {"r²SCAN+rVV10": 12, "range_over_the_functionals": [12, 14]}}, "in_r²SCAN+rVV10": {"geometry": {"about": "A bond here is a distance within 0.4 Å of the sum of two covalent radii, or 0.3 Å with H.", "binding": "No atom of it is within bonding distance of the surface, and it has no ordinary hydrogen bond.", "pair_that_comes_nearest_to_a_bond_ang": {"adsorbate F to surface Cu": 2.6}, "height_of_its_lowest_F_over_the_outermost_O_ang": 0.81, "its_most_changed_bonds_free_and_adsorbed_ang": {"C–F": [[1.34, 1.354], [1.34, 1.336], [1.331, 1.327], [1.331, 1.334]]}, "largest_move_in_the_slab_but_for_H_ang": {"Cu": 0.18}, "shortest_distance_to_its_periodic_images_ang": 7.84}, "parts_of_the_energy_eV": {"straining_the_slab": 0.02, "straining_the_adsorbate": 0.01, "joining_the_two_in_those_shapes": -0.54}, "rVV10's_term_within_the_whole_eV": -0.37, "bader_charges_e": {"net_on_the_adsorbate's_atoms": -0.07}, "dipole_of_the_free_adsorbate_debye": 0.0, "shift_of_the_vacuum_level_on_adsorption_eV": -0.21, "structure": {"about": "In Å, from the slab's nearest atom, with z along the outward normal.", "cell_ang": [[11.965, 0.0, 0.0], [-5.982, 10.362, 0.0], [0.0, 0.0, 30.0]], "adsorbate": ["F 1.22 2.68 3.52", "C 0.28 2.07 4.25", "F -0.12 2.87 5.24", "C 0.64 0.63 4.75", "F 1.67 0.11 4.06", "F 0.85 0.49 6.05", "C -0.74 0.11 4.21", "F -1.64 -0.04 5.19", "F -0.69 -0.98 3.45", "C -0.93 1.47 3.45", "F -0.63 1.35 2.13", "F -2.10 2.08 3.59"], "nearest_atoms_of_the_slab": ["Cu 0.00 0.00 0.00", "Cu 1.02 3.47 0.65", "Cu -1.97 3.65 0.59", "Cu -1.74 -1.68 0.62", "O -0.44 4.32 1.27", "O 2.74 -1.00 1.30", "O -3.16 -0.81 1.31", "Cu -3.48 0.82 0.61", "O -0.35 1.51 -1.13", "Cu 1.28 -1.86 0.69", "O 2.50 2.46 0.21", "Cu 2.54 0.65 0.61", "O -3.48 2.63 0.23", "O -0.27 -2.73 0.22"]}}, "orbital_levels_from_the_vacuum_eV": {"about": "A thin slab's edges differ from a thick crystal's, and may be those of either face. An empty level within 1.2 eV of the vacuum is left out.", "r²SCAN+rVV10": {"clean_slab_over_the_whole_zone": {"highest_filled": -5.16, "lowest_empty": -4.29}, "free_adsorbate": {"highest_filled": -8.22, "lowest_empty": -1.9}, "with_the_adsorbate_on_the_mesh": {"highest_filled": -4.97, "lowest_empty": -4.08, "shares_of_those_on_the_adsorbate": [0.0, 0.0]}}, "HSE06": {"clean_slab_over_the_whole_zone": {"highest_filled": -5.8, "lowest_empty": -3.76}, "free_adsorbate": {"highest_filled": -9.23, "lowest_empty": -1.52}, "with_the_adsorbate_on_the_mesh": {"highest_filled": -5.63, "lowest_empty": -3.58, "shares_of_those_on_the_adsorbate": [0.0, 0.01]}}}, "runs_below": "They are those on the slab with its adsorbate, and any that ran out of memory. The references' had like inputs, and are left out with their warnings. The first steps were stopped after six on purpose, which the DFT code can call a failure.", "run_times": ["relaxations with a learned potential, and not DFT (108 atoms): 14 s on one shared H100.", "search for poses with the learned potential PET-MAD-S 1.6.0 and D3 (108 atoms): 1,332 s on 16 vCPUs (AMD EPYC).", "r²SCAN+rVV10 first steps from several poses in the DFT code, 3 runs (108 atoms): 267 to 1,412 s each on 8 vCPUs (Intel Xeon).", "r²SCAN+rVV10 relaxation, 4 runs (108 atoms): 317 to 893 s each on 8 vCPUs (AMD EPYC, Intel Xeon).", "r²SCAN+rVV10 single point, 2 runs (108 atoms): 510 to 1,597 s each on 8 vCPUs (AMD EPYC, Intel Xeon).", "rev-vdW-DF2 and RPBE single points (108 atoms): 105 s on 8 vCPUs (Intel Xeon).", "HSE06 single point (108 atoms): 1,341 s on 8 vCPUs (Intel Xeon).", "ωB97M-V single point (108 atoms): 4,923 s on 8 vCPUs (Intel Xeon)."]}